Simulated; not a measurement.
{"formula": "Ca2RhSb2", "space_group": "C2/m", "property": "Bader charges", "method": {"name": "r²SCAN+rVV10, with Bader's analysis of the density", "program": "our DFT code", "known_error": "In our tests on over 100 crystals, our DFT code's and VASP's mean charges of an element differed by 0.01 e in the median, and by about 0.3 e at most, in perchlorates, where our DFT code's match a calculation with all the electrons."}, "notes": ["Sites are numbered by element in the order of the structure's list, and are given only where an element's atoms differ by 0.05 e or more.", "A Bader charge is not an oxidation state: in a salt it's usually smaller, and in an alloy it also counts how the atoms share the space.", "Our own script averages the atoms' charges, and gives any maximum of the density on a bond between two like atoms of a non-metal or metalloid to those atoms.", "Electrons between the atoms, as in an electride, count as an atom's unless the density has a maximum there.", "The values leave out spin–orbit coupling."], "values": {"mean_charges_e": {"Ca": 1.37, "Rh": -1.06, "Sb": -0.84}, "charges_of_unlike_sites_e": {"Sb1": -0.44, "Sb2": -1.24}, "mean_basin_volumes_Å3": {"Ca": 14.7, "Rh": 25.6, "Sb": 34.3}}, "structure": {"cell": {"a": 10.99, "b": 4.599, "c": 10.975, "beta": 117.06}, "sites": [["Ca", "4i", 0.0061, 0, 0.3369], ["Ca", "4i", 0.1834, 0, 0.1154], ["Rh", "4i", 0.2774, 0, 0.6505], ["Sb", "4i", 0.3431, 0, 0.4389], ["Sb", "4i", 0.4824, 0, 0.1274]], "relaxed_in": "r²SCAN+rVV10", "starting_structure": "a calculated one from the Alexandria database"}, "ground_state": {"method": "r²SCAN+rVV10", "program": "our DFT code", "energy_above_hull_meV_per_atom": 69, "magnetic_order": "none"}, "run_times": {"this_property": ["Our DFT code, r²SCAN+rVV10 single point with Bader charges (10 atoms, 450 k-points): 20 s on 16 vCPUs (AMD EPYC)."]}}